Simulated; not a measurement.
{"formula": "AlVW2O8", "space_group": "P2/c", "property": "surface energy and band edges", "of": {"face": "(0 1 0)", "termination": "4 O, with AlV at 0.14 Å beneath it as cut"}, "method": {"name": "r²SCAN+U (U = 1 eV on V and 3 eV on W) on a slab, with HSE06 for the band edges that are marked so", "program": "dft", "known_error": "Magnets with a gap are untested, and on ten faces of other crystals ionisation energies were on average 0.8 eV too low in r²SCAN and 0.4 eV off in HSE06, and up to 1.7 and 1.1 too low. No slab in those tests had a U."}, "notes": ["The slab was started in the crystal's magnetic order, and no other was tried at the face.", "The band edges are the crystal's own, and leave out the face's states in the gap.", "The moments are sizes, for each element's outermost atoms, however deep those lie. Each is within a sphere whose radius is about 0.4 of its atom's shortest bond, so a change in that bond at the face changes the value by that alone.", "The cut breaks 8.7 Al–O (1.98 Å) and 8.7 V–O (1.99 Å) bonds per nm², for the two new faces together.", "The slab is bare and stoichiometric. A learned potential (PET-OMat) chose its cut and starting positions, from which r²SCAN+U relaxed it, with its middle held. A reconstruction may have been missed.", "The values leave out spin–orbit coupling.", "The remaining notes are on the crystal's structure and ground state.", "The gap in r²SCAN+U may be too narrow, but a U on Mo or W can also open a gap in a crystal that is really a metal.", "The magnetic orders were compared without spin–orbit coupling, which is strong on W, and can change which is lowest.", "r²SCAN+U can choose the wrong magnetic order, or give one to a crystal that really has none."], "caution": "Some of these results are doubtful; see the notes after them.", "structure": {"cell": {"a": 5.037, "b": 5.452, "c": 10.363, "beta": 118.65}, "sites": [["Al", "2e", 0, 0.1558, 0.25], ["V", "2f", 0.5, 0.8564, 0.25], ["W", "4g", 0.2582, 0.3354, 0.002], ["O", "4g", 0.2007, 0.3754, 0.6066], ["O", "4g", 0.2121, 0.1268, 0.1416], ["O", "4g", 0.2627, 0.12, 0.866], ["O", "4g", 0.297, 0.3752, 0.3792]], "relaxed_in": "r²SCAN+U (U = 1 eV on V and 3 eV on W)", "starting_structure": "a calculated one from the Materials Project", "slab": {"atoms": 96, "thickness_A": 21.8, "surface_cell": {"a": 5.04, "b": 9.09, "gamma": 89.6}}}, "values": {"surface_energy_J_per_m2": 1.22, "ionisation_energy_eV": 4.89, "electron_affinity_eV": 3.6, "ionisation_energy_hse06_eV": 4.76, "electron_affinity_hse06_eV": 3.28, "gap_at_face_eV": 0.81, "filled_surface_states_above_valence_top_eV": 0.17, "empty_surface_states_below_conduction_bottom_eV": 0.3, "tensile_surface_stress_averaged_over_directions_N_per_m": 1.3, "outer_atoms_move_out_from_slab_middle_A": {"O": -0.01}, "moment_within_spheres_of_topmost_atoms_μB": {"V": 1.58, "W": 0.38}, "their_moment_within_spheres_in_the_crystal_μB": {"V": 1.57, "W": 0.4}}, "ground_state": {"method": "r²SCAN+U", "program": "dft", "energy_above_hull_meV_per_atom": 38, "magnetic_order": "antiferromagnetic"}, "notes_on_the_results": {"notes": ["Those differ slightly, which adds to the error of any difference between the runs, and can by itself fail a check.", "In HSE06 the crystal and the slab may have their open shells in different states, so its band edges are less sure.", "In the slab's middle, the orbitals that have a U started from the crystal's own filling. Near its faces they went on from a thinner slab's, which had started from that too. The free atoms were slightly shaken. Some or all of the outer V and W ions ended in another filling than the crystal's. The outer ions' other fillings weren't searched, and one may lie lower.", "The remaining notes are on the crystal's structure and ground state.", "A U works against bonds between atoms of Mo or W, and favours moments in their place. In this crystal, atoms of Mo or W have moments, and their polyhedra share edges or faces. Not all such neighbours really bond. But if these do, their moments, their couplings and the gap may be false, and a form with shorter bonds may be more stable. An oxide may also seem much more stable than it is: of 36 with such moments, the U lowered the energy above the hull in 28, and by over 100 meV per atom in 11."]}, "run_times": {"this_property": ["The learned potential PET-OMat, first guess at the structure, which DFT may not use (48 atoms): 13 s on 4 vCPUs (AMD EPYC).", "The learned potential PET-OMat, screening and relaxations of candidate slabs, 4 runs: from 2.0 min (at most 96 atoms, 1 face) to 14 min (at most 200 atoms, 10 faces) on 16 vCPUs, summing to 24 min.", "r²SCAN+U relaxation in a fixed cell, 3 runs (4 k-points, spin-polarised, cell with vacuum): from 19 min (192 atoms, 11 steps) to 29 min (192 atoms, 20 steps) on 32 vCPUs (Intel Xeon), summing to 73 min.", "r²SCAN+U relaxation in a fixed cell, 8 runs (spin-polarised): from 1.8 min (48 atoms, 24 k-points, 6 steps) to 22 min (96 atoms, 8 k-points, cell with vacuum, 12 steps) on 16 vCPUs (Intel Xeon), summing to 54 min.", "r²SCAN+U single point, 14 runs (spin-polarised): from 14 s (48 atoms, 36 k-points) to 20 min (288 atoms, 6 k-points, cell with vacuum) on 16 vCPUs (Intel Xeon), summing to 68 min.", "r²SCAN+U single point with band energies (288 atoms, 6 k-points, bands at 14 k-points, spin-polarised, cell with vacuum): 31 min on 32 vCPUs (Intel Xeon).", "r²SCAN+U single point with band energies, 2 runs (spin-polarised): 13 s (48 atoms, 16 k-points, bands at 1 k-point) and 7.1 min (96 atoms, 24 k-points, bands at 22 k-points, cell with vacuum) on 16 vCPUs (Intel Xeon).", "HSE06 single point, 2 runs (48 atoms, 16 k-points, spin-polarised): 2.2 to 3.5 min each on 16 vCPUs (Intel Xeon).", "PBEsol+U single point, 2 runs (48 atoms, 6 k-points, spin-polarised): 15 to 22 s each on 4 vCPUs (AMD EPYC).", "PBEsol+U search for the lowest filling of the orbitals (48 atoms, 6 k-points, spin-polarised, light settings): 4.9 min on 4 vCPUs (AMD EPYC).", "HSE06 single point, out of memory (192 atoms, 4 k-points, spin-polarised, cell with vacuum): 2.8 min on 16 vCPUs (Intel Xeon).", "HSE06 single point (48 atoms, 8 k-points, spin-polarised, cell with vacuum): 94 min on 16 vCPUs (Intel Xeon).", "Together these used 124 vCPU-hours.", "These runs were for 4 cuts of its faces together."]}}